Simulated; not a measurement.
{"formula": "Y3Mg2Zr2", "space_group": "Cmmm", "property": "magnetic ground state among collinear orders", "method": {"name": "r²SCAN", "program": "dft", "known_error": "On metals with no moment on V to Ni or in an f shell in our tests, it told rightly whether a magnet has a net moment or is an antiferromagnet in 4 of 7, gave moments to 7 of 18 that have no magnetic order, and made weak magnets' moments several times too large. Its competing phases and elements may have used any of our builds. Put on one zero, their energies agreed within 0.13 meV per atom in nine of ten, but about one magnetic run in fifty ended in another state."}, "structure": {"cell": {"a": 5.026, "b": 22.868, "c": 3.355}, "sites": [["Y", "2a", 0, 0, 0], ["Y", "4i", 0, 0.1514, 0], ["Mg", "4j", 0, 0.4256, 0.5], ["Zr", "4j", 0, 0.2754, 0.5]], "relaxed_in": "r²SCAN", "starting_structure": "a calculated one from the Alexandria database"}, "values": {"magnetic_order": "none", "kind_of_order_is_decided_in_this_method": false, "net_moment_μB_per_formula_unit": 0.0}, "ground_state": {"method": "r²SCAN", "program": "dft", "energy_above_hull_meV_per_atom": 93}, "notes_on_the_results": {"notes": ["No state is clearly lower than this one, of those found from eight collinear starts. With the full k-points, and relaxed only where that promised a gain, this state lies 0.1 meV per Zr above parallel spins. That is so slight that the simpler state is shown by convention."]}}